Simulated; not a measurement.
{"formula": "SnC2O4", "space_group": "C2/c", "property": "electronic permittivity and Born charges", "method": {"name": "HSE06 perturbation theory, with the ions held, on the structure from r²SCAN+rVV10", "program": "dft", "known_error": "In our tests of HSE06 on 19 crystals without moments, the electronic permittivity was typically 2% from the measured one, and at worst 35% too low."}, "notes": ["The indices and the reflectance, at normal incidence, hold well below the gap and above the vibrations, and the polarisability is by Clausius and Mossotti's relation. A single permittivity is a mean over directions, and the single index and the reflectance follow from the mean electronic permittivity. The principal indices are listed lowest first, and the birefringence is their spread.", "Tensors have x along a and y in the plane of a and b, and a Born tensor is that of the atom at its site's listed position, with a row for each direction of the field. An element's sites are numbered in the structure's order.", "The structure's stability wasn't tested in HSE06.", "The values leave out spin–orbit coupling.", "The remaining notes are on the crystal's structure and ground state.", "The gap in r²SCAN+rVV10 is typically 20 to 30% too narrow, by our tests."], "values": {"electronic_permittivity": 3.25, "refractive_index": 1.8, "principal_refractive_indices": [1.735, 1.776, 1.89], "birefringence": 0.156, "reflectance_below_the_gap": 0.082, "electronic_polarisability_Å3_per_formula_unit": 9.53, "electronic_permittivity_tensor": [[3.38, 0, 0.27], [0, 3.15, 0], [0.27, 0, 3.2]], "born_charges_e": [{"site": "Sn", "mean": 3.12, "tensor": [[3.42, 0, 0.11], [0, 2.96, 0], [0.33, 0, 2.98]]}, {"site": "C", "mean": 1.65, "tensor": [[1.58, 0.92, 0.77], [0.73, 1.85, 0.98], [0.64, 0.97, 1.51]]}, {"site": "O1", "mean": -1.69, "tensor": [[-1.87, -0.61, -0.21], [-0.88, -1.61, -0.6], [-0.48, -1.02, -1.59]]}, {"site": "O2", "mean": -1.52, "tensor": [[-1.43, -0.9, -0.62], [-0.31, -1.71, -0.81], [-0.32, -0.96, -1.41]]}]}, "structure": {"cell": {"a": 10.261, "b": 5.421, "c": 8.166, "beta": 124.76}, "sites": [["Sn", "4e", 0, 0.1245, 0.25], ["C", "8f", 0.1975, 0.2979, 0.0327], ["O", "8f", 0.066, 0.1904, 0.9596], ["O", "8f", 0.2482, 0.4735, 0.152]], "relaxed_in": "r²SCAN+rVV10", "starting_structure": "a calculated one from the Materials Project"}, "ground_state": {"method": "r²SCAN+rVV10", "program": "dft", "energy_above_hull_meV_per_atom": 170, "magnetic_order": "none"}, "run_times": {"this_property": ["HSE06 single point (14 atoms, 30 k-points): 13 s on 16 vCPUs (AMD EPYC).", "HSE06 DFPT permittivity and Born charges with their ground state (14 atoms, 30 k-points): 4.9 min on 16 vCPUs (AMD EPYC).", "Together these used 82 vCPU-minutes."]}}